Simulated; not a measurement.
{"title": "The residual resistivity of CuAl2 (θ phase) with Cu on sites of Al, 6.2 for each 100 of all its sites, which is 9% of its Al sites", "composition, at.%": {"Cu": 39.5, "Al": 60.5}, "the perfect crystal": "CuAl2 (θ phase), I4/mcm (140)", "series": ["The residual resistivity of CuAl2 (θ phase) with Cu on sites of Al", "The residual resistivity of CuAl2 (θ phase) with defects, about 6 for each 100 of all the crystal's sites", "The residual resistivity of aluminides with the other element on sites of Al, about 6 for each 100 of all the crystal's sites"], "method": "The Kubo–Greenwood formula, summed by our own script on the levels and velocities of plane-wave PAW DFT in VASP 6.6.1, in r²SCAN, PBEsol and LDA, all on structures that PBEsol relaxed at 400 eV on 2×2×2 k-points. Each method has one self-consistent run on each cell, on 8 other inequivalent k-points, at 400 eV, with a Gaussian smearing of 0.1 eV and the PBE PAW datasets Al and Cu. The runs have no spin, and no moments were tried. A periodic cell conducts perfectly by itself, so each one's conductivity, as a mean over directions, was summed with an added scattering rate η of 0.1 to 0.5 eV (a Lorentzian's half width), and fitted to 1/(ρ + aη) + cη. The result is the cells' mean ρ, and the extrapolation is our own. The atoms are at rest, so it leaves out phonons, as well as grain boundaries, surfaces, spin–orbit coupling and localisation beyond the cell.", "structures found by": "Three supercells of different shapes each had 70 Cu and 140 Al sites. In each, 13 random Al atoms were replaced by Cu. Each cell was shaken and relaxed on the learned potential PET-MAD, and PBEsol then relaxed its atoms and its cell. The disorder is frozen in, and wasn't annealed. We didn't calculate whether the crystal would hold so much, or would hold it in this form, so a real film may instead have other defects, clusters or a second phase.", "our tests": "We compared about 680 of our results with about 3 defects for each 100 sites, in PBEsol, with the dilute limit by another method and program, which they needn't match exactly. In hosts with ample carriers, about 530 defects with no spin gave a median of 0.99 times that limit, with four fifths between 0.78 and 1.22 times, and all between 0.3 and 2.5. Another 70 weak scatterers, whose limit is under 5 µΩ·cm, gave 0.8 to 2.3 times, and 34 that were run with spin 0.2 to 1.9. In semimetals and other hosts with few carriers, 46 gave 0.1 to 3.3 times. That leaves out the cases that we call unresolved and ten whose guests lay in another place, and no larger amount was compared. The functionals share these errors, so their spread is no bound on them.", "lab check": "This method narrowly passed its lab check on crystals. r²SCAN (or PBEsol, for three with moments) was off by a factor of 1.32 on average, where our limit for passing is 1.35, against the measured residual resistivities of 21 crystals with 2 to 26% of vacancies or solutes. It gave 0.6 to 1.3 times the measured value, but 3.5 times for one nitride whose perfect crystal is unstable. It put in the right order all ten pairs that differ only in amount, and whose measured values differ by over 20%. None had interstitials or exchanged atoms, and none was of NiAl, TiN, Ru, Mo, Rh or Ir.", "results": {"r²SCAN": {"the residual resistivity, in µΩ·cm": 12.0, "the same from each cell alone, µΩ·cm": [12.6, 11.2, 12.1], "the same from η of 0.2 to 0.6 eV, µΩ·cm": 12.7, "the same for the perfect crystal, which should give zero, µΩ·cm": 0.8, "states at the Fermi level, per eV and atom": 0.35, "the perfect crystal's states there": 0.29}, "PBEsol": {"the residual resistivity, in µΩ·cm": 10.7, "the same from each cell alone, µΩ·cm": [11.2, 10.0, 10.8], "the same from η of 0.2 to 0.6 eV, µΩ·cm": 11.5, "the same for the perfect crystal, which should give zero, µΩ·cm": 0.7, "states at the Fermi level, per eV and atom": 0.38, "the perfect crystal's states there": 0.31}, "LDA": {"the residual resistivity, in µΩ·cm": 10.3, "the same from each cell alone, µΩ·cm": [10.8, 9.8, 10.4], "the same from η of 0.2 to 0.6 eV, µΩ·cm": 11.1, "the same for the perfect crystal, which should give zero, µΩ·cm": 0.7, "states at the Fermi level, per eV and atom": 0.38, "the perfect crystal's states there": 0.31}}, "the methods' range, as % of their mean": 15, "the resistivity over the number of defects for each 100 of all the sites, µΩ·cm": {"r²SCAN": 1.9, "PBEsol": 1.7, "LDA": 1.7}, "each element's rough share of the states at the Fermi level within the atoms' spheres, in r²SCAN, %": {"Cu": 62, "Al": 38}, "the relaxed cells, in PBEsol": {"density, g/cm³": 4.85, "the perfect crystal's density, g/cm³": 4.49, "swelling over the perfect crystal with as many sites, % by volume (unsure by 0.5 points or more)": -2.1, "the largest principal strain of any cell against the perfect crystal, at equal volumes, % (unsure by up to 2 points)": 2.8, "rms move of the atoms from their sites, Å": 0.08, "shortest and typical distance from an atom of the first element to the nearest of the second, Å": {"Cu–Cu": [2.32, 2.36], "Cu–Al": [2.44, 2.52], "Al–Al": [2.66, 2.7]}}, "the first cell": {"vectors, Å": [[-12.003, -5.881, 4.615], [-6.078, 11.913, -4.616], [-3.035, -9.108, -11.977]], "atoms, Å": [["Al", -17.15, -2.1, -9.55], ["Al", -16.04, -5.12, -9.55], ["Al", -17.13, -3.97, -7.23], ["Al", -14.13, 0.82, -11.87], ["Al", -13.07, -2.21, -11.88], ["Al", -14.13, -1.06, -9.54], ["Al", -5.06, -8.12, -9.57], ["Al", -10.06, -1.06, -11.93], ["Al", -11.1, 1.86, -11.94], ["Al", -14.09, -5.07, -7.25], ["Al", -12.99, -9.92, -4.94], ["Al", -13.0, -8.07, -7.28], ["Al", -14.09, -6.9, -4.94], ["Al", -11.2, -2.23, -9.53], ["Al", -9.99, -7.0, -7.28], ["Al", -10.03, -5.16, -9.61], ["Al", -11.14, -4.03, -7.23], ["Al", -8.17, 0.84, -11.87], ["Al", -6.99, -3.99, -9.59], ["Al", -7.03, -2.16, -11.91], ["Al", -8.15, -1.01, -9.53], ["Al", -8.09, -5.09, -7.19], ["Al", -13.0, 1.95, -9.47], ["Al", -6.93, -8.1, -7.21], ["Al", -7.98, -7.01, -4.76], ["Al", -5.04, -2.08, -9.61], ["Al", -3.98, -6.98, -7.2], ["Al", -3.99, -5.11, -9.55], ["Al", -5.12, -3.93, -7.18], ["Al", -11.04, -8.07, -4.89], ["Al", -16.02, -0.95, -7.19], ["Al", -16.03, 0.87, -9.52], ["Al", -17.13, 2.02, -7.15], ["Al", -14.05, 0.93, -7.12], ["Al", -13.05, -2.16, -7.15], ["Al", -14.09, -0.94, -4.79], ["Al", -11.15, 3.86, -9.38], ["Al", -10.0, -0.99, -7.15], ["Al", -10.08, 0.91, -9.4], ["Al", -2.07, -5.09, -7.15], ["Al", -7.05, 1.95, -9.47], ["Al", -19.04, -2.06, -7.18], ["Al", -8.15, 4.96, -9.41], ["Al", -11.21, -2.21, -4.81], ["Al", -9.94, -6.95, -2.53], ["Al", -9.97, -5.11, -4.85], ["Al", -11.12, -3.96, -2.48], ["Al", -8.06, 0.91, -7.0], ["Al", -7.02, -3.91, -4.81], ["Al", -7.07, -2.04, -7.08], ["Al", -17.13, -2.02, -4.77], ["Al", -3.95, -0.96, -7.17], ["Al", -15.99, -5.02, -4.88], ["Al", -5.11, 1.99, -7.1], ["Al", -5.1, -2.05, -4.74], ["Al", -10.19, 4.86, -6.97], ["Al", -3.98, -5.05, -4.78], ["Al", -5.17, -3.8, -2.44], ["Al", -14.0, -4.91, -2.51], ["Al", -19.06, 2.05, -4.78], ["Al", -12.98, -8.0, -2.54], ["Al", -14.04, -6.84, -0.16], ["Al", -17.11, 3.91, -4.76], ["Al", -15.89, -0.76, -2.44], ["Al", -16.01, 0.95, -4.75], ["Al", -17.13, 2.08, -2.4], ["Al", -8.05, -5.02, -2.46], ["Al", -12.94, 2.05, -4.81], ["Al", -14.04, 4.93, -4.84], ["Al", -13.02, -2.06, -2.42], ["Al", -14.09, -0.86, -0.11], ["Al", -9.87, -0.96, -2.5], ["Al", -9.96, 0.87, -4.83], ["Al", -11.12, 2.0, -2.46], ["Al", -8.19, 6.81, -7.02], ["Al", -7.05, 3.85, -7.02], ["Al", -8.15, 4.94, -4.69], ["Al", -11.17, -2.13, -0.09], ["Al", -16.04, 5.04, -2.39], ["Al", -9.93, -5.06, -0.11], ["Al", -11.09, -3.87, 2.23], ["Al", -7.95, 0.96, -2.44], ["Al", -6.99, -3.87, -0.13], ["Al", -7.98, -0.97, -0.18], ["Al", -5.22, 3.8, -4.7], ["Al", -3.92, -0.92, -2.41], ["Al", -3.94, 0.95, -4.75], ["Al", -5.1, 2.03, -2.36], ["Al", -2.0, 0.99, -2.46], ["Al", -7.05, 7.98, -4.64], ["Al", -0.97, -2.06, -2.38], ["Al", -2.0, -0.99, 0.08], ["Al", -14.13, 6.94, -2.33], ["Al", -13.03, 2.03, -0.12], ["Al", -13.03, 3.91, -2.4], ["Al", -17.16, -4.05, -11.97], ["Al", -5.03, -2.03, -0.04], ["Al", -10.1, 4.94, -2.44], ["Al", -10.05, 6.87, -4.69], ["Al", -11.15, 8.01, -2.31], ["Al", -14.14, -5.15, -11.89], ["Al", -12.98, -9.98, -9.72], ["Al", -9.93, 0.93, -0.05], ["Al", -14.12, -7.0, -9.62], ["Al", -8.15, 6.86, -2.29], ["Al", -7.05, 3.87, -2.32], ["Al", -11.16, -4.1, -11.93], ["Al", -17.15, 3.99, 0.02], ["Al", -3.99, 5.06, -2.33], ["Al", -16.03, 1.0, -0.03], ["Al", -8.23, -1.04, -14.26], ["Al", -11.02, -8.09, -9.73], ["Al", -16.07, -1.05, -11.94], ["Al", -10.0, -11.09, -9.68], ["Al", -11.07, -9.95, -7.3], ["Al", -8.19, -5.24, -11.94], ["Al", -6.95, -10.05, -9.64], ["Al", -3.92, 0.93, -0.01], ["Al", -8.09, -7.03, -9.63], ["Al", -17.06, -8.03, -9.56], ["Al", -4.02, -7.07, -11.98], ["Al", -13.0, -1.97, 2.26], ["Al", -5.09, -4.04, -11.94], ["Al", -14.09, -11.06, -7.29], ["Al", -19.07, -3.99, -9.62], ["Al", -19.07, -2.13, -11.95], ["Al", -14.08, -12.88, -4.97], ["Cu", -18.14, -6.0, -8.44], ["Cu", -6.09, -0.09, -10.7], ["Cu", -15.96, -6.89, -7.36], ["Cu", -15.15, -3.08, -10.75], ["Cu", -15.09, -3.05, -8.39], ["Cu", -13.05, -4.05, -9.64], ["Cu", -12.14, -0.19, -13.07], ["Cu", -12.07, -0.13, -10.69], ["Cu", -10.05, 0.8, -14.19], ["Cu", -15.03, -8.97, -6.12], ["Cu", -15.04, -8.94, -3.73], ["Cu", -12.05, -6.07, -8.45], ["Cu", -12.01, -6.06, -6.08], ["Cu", -9.09, -3.09, -10.74], ["Cu", -9.06, -3.07, -8.38], ["Cu", -8.99, -9.02, -6.08], ["Cu", -15.06, 2.9, -8.31], ["Cu", -6.04, -6.04, -8.39], ["Cu", -6.02, -6.01, -6.01], ["Cu", -18.1, -0.03, -8.36], ["Cu", -18.08, 0.0, -5.97], ["Cu", -15.13, -2.97, -6.02], ["Cu", -15.08, -2.95, -3.65], ["Cu", -13.11, -4.04, -4.94], ["Cu", -12.1, -0.14, -8.33], ["Cu", -12.05, -0.09, -5.97], ["Cu", -11.16, 1.99, -7.14], ["Cu", -9.12, 2.9, -10.63], ["Cu", -9.07, 2.92, -8.26], ["Cu", -12.02, -6.0, -3.71], ["Cu", -11.99, -5.99, -1.33], ["Cu", -9.1, -3.05, -6.01], ["Cu", -9.09, -3.03, -3.66], ["Cu", -8.08, -0.93, -4.81], ["Cu", -6.06, -0.08, -8.33], ["Cu", -5.97, -0.05, -5.95], ["Cu", -6.0, -5.95, -3.63], ["Cu", -12.08, 6.02, -5.89], ["Cu", -3.05, -3.01, -5.97], ["Cu", -3.02, -3.01, -3.59], ["Cu", -6.09, 5.9, -8.2], ["Cu", -6.07, 5.91, -5.84], ["Cu", -15.07, 2.93, -5.95], ["Cu", -15.07, 2.99, -3.58], ["Cu", -12.95, 3.87, -7.05], ["Cu", -15.11, -2.87, -1.29], ["Cu", -3.07, 3.02, -3.55], ["Cu", -13.93, 1.06, -2.44], ["Cu", -13.07, -3.95, -0.2], ["Cu", -12.0, -0.08, -3.62], ["Cu", -11.96, -0.05, -1.26], ["Cu", -11.21, 3.89, -4.69], ["Cu", -9.13, 2.93, -5.9], ["Cu", -9.08, 2.92, -3.56], ["Cu", -7.06, 1.95, -4.79], ["Cu", -11.99, -5.94, 1.04], ["Cu", -12.01, -5.9, 3.43], ["Cu", -9.08, -3.01, -1.29], ["Cu", -9.03, -2.95, 1.08], ["Cu", -7.06, -2.0, -2.5], ["Cu", -5.97, 0.0, -3.6], ["Cu", -5.94, -0.02, -1.23], ["Cu", -9.09, 8.92, -5.84], ["Cu", -9.09, 8.9, -3.45], ["Cu", -15.1, 3.03, -1.21], ["Cu", -18.09, -6.07, -10.81], ["Cu", -12.13, 6.0, -3.53], ["Cu", -12.07, 5.96, -1.15], ["Cu", -12.03, 0.04, 1.11], ["Cu", -15.02, -9.06, -8.49], ["Cu", -9.11, 2.98, -1.2], ["Cu", -12.07, -6.12, -10.82], ["Cu", -7.0, 2.05, -0.11], ["Cu", -6.09, 5.92, -3.48], ["Cu", -9.09, -3.15, -13.1], ["Cu", -12.06, -12.01, -8.51], ["Cu", -12.01, -11.98, -6.13], ["Cu", -9.01, -9.08, -10.84], ["Cu", -9.0, -9.06, -8.46], ["Cu", -3.04, 3.0, -1.17], ["Cu", -6.04, -6.08, -10.77], ["Cu", -9.1, 2.85, -15.39], ["Cu", -9.07, 2.89, -13.02]]}, "run_times": ["relaxations with the learned potential PET-MAD, and not DFT, 4 runs (210 atoms): 43 to 62 s each on 4 vCPUs (AMD EPYC).", "PBEsol relaxation, in VASP, 7 runs (210 atoms): 405 to 6,270 s each on 32 vCPUs (AMD EPYC, Intel Xeon).", "r²SCAN single point with optical matrix elements, in VASP, 6 runs (210 atoms): 1,344 to 5,649 s each on 32 vCPUs (AMD EPYC, Intel Xeon).", "PBEsol single point with optical matrix elements, in VASP, 6 runs (210 atoms): 1,406 to 2,568 s each on 32 vCPUs (AMD EPYC, Intel Xeon).", "LDA single point with optical matrix elements, in VASP, 6 runs (210 atoms): 1,351 to 1,993 s each on 32 vCPUs (AMD EPYC)."]}